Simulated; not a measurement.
{"formula": "Li3TlRh2O6", "space_group": "C2/m", "property": "band gap", "method": {"name": "HSE06, without phonons or spin–orbit coupling, but for the values that name the coupling", "program": "dft", "known_error": "In our tests on 13 compounds of Ru, Rh or Os without moments, to which it gave under 2.3 eV, HSE06's gap was always wider than the measured one, by 0.35 eV on average."}, "notes": ["If this gap lies between the filled and the empty d levels of Rh, excitations within that shell can absorb light far below it.", "The change that spin–orbit coupling makes to the gap is from HSE06 made self-consistent with it.", "Coordinates of k are in the reciprocal axes of the conventional cell."], "values": {"band_gap_eV": 2.9, "gap_type": "indirect", "valence_top_at": "zone-boundary point k = (0, 1, 0)", "conduction_bottom_at": "Γ", "least_direct_gap_eV": 3.29, "least_direct_gap_at": "Γ", "band_gap_with_spin_orbit_eV": 2.88, "least_direct_gap_with_spin_orbit_eV": 3.25}, "structure": {"cell": {"a": 5.401, "b": 9.533, "c": 5.073, "beta": 108.33}, "sites": [["Li", "2a", 0, 0, 0], ["Li", "4g", 0, 0.3078, 0], ["Tl", "2d", 0, 0.5, 0.5], ["Rh", "4h", 0, 0.1661, 0.5], ["O", "4i", 0.2048, 0, 0.7325], ["O", "8j", 0.2471, 0.3194, 0.733]], "relaxed_in": "r²SCAN", "starting_structure": "a calculated one from the Alexandria database"}, "ground_state": {"method": "r²SCAN", "program": "dft", "energy_above_hull_meV_per_atom": 48, "band_gap_eV": 1.74, "band_gap_with_spin_orbit_eV": 1.71, "magnetic_order": "none"}, "run_times": {"this_property": ["HSE06 single point with band energies, 2 runs (12 atoms): 19 s (30 k-points, bands at 1 k-point) and 21 s (80 k-points, bands at 5 k-points) on 16 vCPUs (Intel Xeon).", "HSE06+SOC single point with band energies (12 atoms, 30 k-points, bands at 1 k-point): 54 s on 16 vCPUs (Intel Xeon).", "Together these used 25 vCPU-minutes."]}}